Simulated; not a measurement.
{"formula": "HfNiGe2", "space_group": "P4/nmm", "property": "orbital make-up of the electronic states", "method": {"name": "r²SCAN, with Löwdin's projections of the states", "program": "our DFT code", "known_error": "In our tests on 61 crystals, our DFT code and VASP agreed within 0.05 eV on a centre and 1 point on a share nine times in ten, but another choice of orbitals often changes a share by 10 to 60% of itself, and typically moves a centre by 0.1 eV, or by 0.3 for an early metal's d and 0.7 for a metal's p."}, "notes": ["Our DFT code projects the states on free atoms' orbitals, made orthogonal by Löwdin's method, and our own script averages over energy, so counts and shares are approximate.", "A shell's centre is the mean energy of the middle 80% of its filled states, over all its element's atoms, and its marks are the means around their 10% and 90% points. Its count includes its share of the bonds, so a formally empty shell has one too.", "Energies are from the Fermi level, and states are counted down to −12 eV, or −17 for Hf 5d, Ge 4s and Ge 4p. A shell may have gaps between its marks, so its centre is a mean and needn't be a level. Weight in a distant band can pull a mark far out, and the centre too.", "Densities of states are of both spins, and are converged to about 5%, except beside narrow peaks and in dips. Those at the Fermi level are averaged over about 0.1 eV, so beside a steep edge they take in its tail.", "The rest of the states lies in shells that aren't named, such as most elements' outer s, or in no orbital, as between the atoms. Most metals' empty p shells aren't projected on, so their neighbours' counts and shares take in part of that weight.", "These states are calculated without spin–orbit coupling, which would split Hf 5d."], "structure": {"origin_choice": 2, "cell": {"a": 3.792, "c": 8.782}, "sites": [["Hf", "2c", 0.25, 0.25, 0.2545], ["Ni", "2a", 0.75, 0.25, 0], ["Ge", "2b", 0.75, 0.25, 0.5], ["Ge", "2c", 0.25, 0.25, 0.8385]], "relaxed_in": "r²SCAN", "starting_structure": "a calculated one from the Alexandria database"}, "values": {"filled_shells": {"Hf 5d": {"electrons_per_atom": 3.2, "centre_eV": -2.89, "lower_mark_eV": -8.0, "upper_mark_eV": -0.5}, "Ni 3d": {"electrons_per_atom": 8.9, "centre_eV": -2.27, "lower_mark_eV": -4.0, "upper_mark_eV": -0.8}, "Ge 4s": {"electrons_per_atom": 1.4, "centre_eV": -9.06, "lower_mark_eV": -11.5, "upper_mark_eV": -4.0}, "Ge 4p": {"electrons_per_atom": 2.9, "centre_eV": -3.59, "lower_mark_eV": -7.6, "upper_mark_eV": -1.1}}, "states_at_the_fermi_level_per_eV_per_atom": 0.53, "mean_states_per_eV_per_atom_in_ranges_from_the_fermi_level": {"−1.5 to 0 eV": 0.64, "−0.3 to 0 eV": 0.58, "0 to 0.3 eV": 0.59, "0 to 1.5 eV": 0.34}, "shares_at_the_fermi_level_percent": {"Ni 3d": 41, "Hf 5d": 30, "Ge 4p": 23, "Ge 4s": 3, "the rest": 4}, "states_at_the_fermi_level_per_eV_per_atom_of_its_element": {"Hf 5d": 0.64, "Ni 3d": 0.85, "Ge 4s": 0.028, "Ge 4p": 0.24}}, "ground_state": {"method": "r²SCAN", "program": "our DFT code", "energy_above_hull_meV_per_atom": 90, "magnetic_order": "none"}, "notes_on_the_results": {"notes": ["Within 1.5 eV of the Fermi level the density of states, per eV and atom and averaged over about 0.1 eV, is highest (1.24) at the lower end of that range. Within 1.5 eV of the Fermi level it is lowest (0.16) at +1.40 eV."]}, "run_times": {"this_property": ["Our DFT code, r²SCAN single point with density of states (8 atoms, 324 k-points, 2,312-point k-mesh for the density of states): 49 s on 4 vCPUs (AMD EPYC)."]}}